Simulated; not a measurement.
{"formula": "Ba5Gd8Zn4O21", "space_group": "I4/m", "property": "magnetic ordering temperature, exchange couplings and magnons", "method": {"name": "r²SCAN fit to collinear orders' energies, with a classical Monte Carlo", "program": "The DFT code and UppASD 6.0.2", "known_error": "Our tests had too few crystals with such spins to give its error."}, "notes": ["These values belong to the calculated collinear order, which may well not be the real one, and another order would have others.", "The couplings are from the energies of collinear orders, with the relaxed crystal held. 13 runs were made, in cells of up to 76 atoms. The k-meshes have 8 to 24 points.", "The model leaves out anisotropy, which can hold a collinear order against a small gain.", "The Curie–Weiss temperature is much rougher than an ordering temperature, and can have the wrong sign where couplings compete.", "A coupling's neighbours are the number of such pairs that an atom of its first site has, on average.", "With the same couplings, quantum spins S would have mean-field and Curie–Weiss temperatures (S + 1)/S times as large as these classical ones.", "The model leaves out the spins' dipolar energy, which matters where they order at a few kelvin.", "An element's sites are numbered as they come in the structure.", "The remaining notes are on the crystal's structure and ground state.", "The gap in r²SCAN is typically 20 to 30% too narrow, by our tests.", "r²SCAN can choose the wrong magnetic order, or give one to a crystal that really has none."], "caution": "Some of these results are doubtful; see the notes after them.", "values": {"neel_temperature_K": null, "mean_field_temperature_K": null, "curie_weiss_temperature_K": -19, "model_keeps_the_order": false, "magnon_bandwidth_meV": null, "mean_spins_with_what_they_induce_μB": {"Gd1": 7.0, "Gd2": 7.0}, "chief_couplings": [{"pair": "Gd2–Gd2", "distance_Å": 3.31, "neighbours": 2, "spins": "half opposed", "J_meV": -0.94}, {"pair": "Gd2–Gd2", "distance_Å": 4.69, "neighbours": 1, "spins": "opposed", "J_meV": -0.5}, {"pair": "Gd1–Gd2", "distance_Å": 3.48, "neighbours": 1, "spins": "parallel", "J_meV": -0.72}, {"pair": "Gd1–Gd2", "distance_Å": 3.65, "neighbours": 2, "spins": "opposed", "J_meV": -0.84}, {"pair": "Gd1–Gd2", "distance_Å": 4.8, "neighbours": 2, "spins": "half opposed", "J_meV": -0.22}, {"pair": "Gd1–Gd1", "distance_Å": 3.69, "neighbours": 2, "spins": "opposed", "J_meV": -0.84}, {"pair": "Gd1–Gd1", "distance_Å": 5.76, "neighbours": 2, "spins": "parallel", "J_meV": -0.04}]}, "structure": {"cell": {"a": 13.901, "c": 5.763}, "sites": [["Ba", "2a", 0, 0, 0], ["Ba", "8h", 0.1383, 0.4663, 0], ["Gd", "8h", 0.167, 0.7525, 0], ["Gd", "8h", 0.3566, 0.5886, 0], ["Zn", "8h", 0.041, 0.2525, 0], ["O", "2b", 0, 0, 0.5], ["O", "8h", 0.0342, 0.6268, 0], ["O", "16i", 0.0465, 0.8214, 0.2474], ["O", "16i", 0.1467, 0.2599, 0.2446]], "relaxed_in": "r²SCAN", "starting_structure": "a measured one from the Crystallography Open Database"}, "ground_state": {"method": "r²SCAN", "program": "dft", "energy_above_hull_meV_per_atom": 0, "magnetic_order": "antiferromagnetic", "kind_of_order_is_decided_in_this_method": false}, "notes_on_the_results": {"notes": ["They are fitted to E = −Σ J e·e over pairs of unit vectors, so a positive J favours parallel spins. There are 7 couplings, out to 5.8 Å, which take in those of longer bonds. The fit has no separate term for one bond within that reach, at 5.76 Å, so its coupling is either missing or taken in by others. The fit misses the energies by 0.01 meV per spin, where those energies span 3.5 meV per spin.", "All of one atom's couplings add up to: Gd1 +2.56, Gd2 +1.45 meV. In such a sum each counts as positive where it favours this order. In the model, parallel spins lie 3.5 meV per spin above this order, with the structure held.", "Cooled in UppASD, the model ends in a spiral or canted state, 0.17 meV per spin below this order. That gain is 14.2% of the cooled state's energy. In that state the Gd2–Gd2 pairs at 3.31 Å that are parallel in this order have a mean cosine of −0.36, and the Gd1–Gd2 pairs at 3.48 Å that are parallel in this order have a mean cosine of −0.16.", "In a classical Monte Carlo (UppASD) the cooled state orders at 2.6 K, against 9.1 K in mean field. Since that state isn't the collinear order that was calculated, neither of its temperatures is given as a value.", "The remaining notes are on the crystal's structure and ground state.", "The magnetic order is undecided, since the lowest states are too close to rank with confidence."]}, "run_times": {"this_property": ["r²SCAN single point, 13 runs (spin-polarised): from 13 s (38 atoms, 24 k-points) to 40 s (76 atoms, 12 k-points) on 16 vCPUs (AMD EPYC), summing to 5.5 min.", "UppASD, classical Heisenberg Monte Carlo temperature scan with the model's ground state (8 spins and 34 couplings per cell, supercells of some thousands of spins): 80 s on 16 vCPUs (Intel Xeon).", "Together these used 1.8 vCPU-hours."]}}